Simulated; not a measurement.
{"step": "MoCp(CO)2(NO)* → MoCp(CO)2* + NO*", "covered_by": "(Cp)*, 3 in the cell, or 1.8 a nm²", "abbreviations": {"Cp": "cyclopentadienyl, C5H5"}, "face": "Mo(321)", "about": "Part of a network of reactions for the thermal atomic layer deposition of Mo on itself. The slab was cut from the crystal at rev-vdW-DF2's lattice (a = 3.149 Å), and is 8.2 Å thick, with its lowest 45% of atoms held. It has narrow (110) terraces, between close-packed steps. In rev-vdW-DF2's tests of this slab with Cl, CO and an adatom, a finer k-mesh than the energies' moved an energy of adsorption by up to 0.02 eV (0.9%), a wider cell (where the site was the same) by 0.010 eV (0.5%), and more held layers by 0.007 eV (0.4%), where the percentages are of those energies' mean size.", "method": "Plane-wave PAW DFT in our DFT code. rev-vdW-DF2 made the structures and vibrations, from starts that learned potentials proposed, and r²SCAN+rVV10, optB88-vdW and RPBE are single points on those structures. optB88-vdW is close kin to rev-vdW-DF2, so their agreement shows little. RPBE has no dispersion, so it binds large fragments too weakly, to the slab and to each other. A star marks what is adsorbed. Energies are electronic, with no zero-point energy unless they say so. PET-MAD ran with D3 dispersion. The slab is Mo99, with its lowest 45 atoms held, in a cell of 1.67 nm² by 25 Å, with a dipole correction. Its k-mesh is 2×2 shifted for structures and 2×2 shifted for energies, which are extrapolated from a Gaussian smearing of 0.2 eV. Each energy had a search for lower electronic states. rev-vdW-DF2's also tested for a magnet, and the other methods have spin only where it found one. In a bond or a structure the slab's atoms are marked (s) and the layer's (l), and z is from the slab's highest atom under the layer alone. Atoms count as bonded within 1.22 times the sum of their covalent radii plus 0.1 Å, and hollows of different stacking aren't told apart. Wavenumbers are with the slab held still, so by the reduced mass the stretch of a bond to one of its atoms is too low, by up to about half where that atom is much the lighter. The layer is held still too, so the stretch of a heavy atom's bond to one of its light atoms can be several times too low. The layer's copies are spectators, and whatever the equation names is added to them. Every structure has that same count, which stay whole on the slab but are arranged anew, and its energy is taken against the layer alone, as its own search arranged it, which needn't be the lowest way. What is added can squeeze the spectators into the rest of a small cell, which can cost more than on a wide face at this coverage. Only a metal atom that is added, bare or in a complex, may bond to spectators, and not if one of its ligands is their like. Any other bond to one counts as another species, and so as another step. Whether such a layer would form, or last at a process's temperature, isn't tested here. Each reactant and product is at its lowest found, in a cell of its own with the whole layer. But MoCp(CO)2(NO)* was sought by landing the free molecule, so a lower form may lie behind a barrier. A path may pass through such a form, and the values still count from the given one.", "the_layer_alone_in_rev-vdW-DF2": {"copies_by_their_bonds": {"C to 1 Mo; C to 2 Mo (×4)": 2, "C to 1 Mo (×4); C to 2 Mo": 1}}, "search": "The learned potential PET-MAD began 18 scans and 40 guesses with the bonds half made, tried tops in 64 further arrangements of the spectators, and refined the lowest. Another search began from a low pose of MoCp(CO)2(NO)* that DFT had relaxed. DFT tried only the lowest few paths, and a lower one may exist. Moves between sites, of the spectators too, are taken to be faster than the step.", "known_errors": ["Against 15 barriers of small molecules on Ru, Rh, Ir and NiAl, derived from measurements (three are those of functionals that match molecular beams, one of them RPBE), the mean absolute error was 0.41 eV (46% of the mean size) in rev-vdW-DF2, 0.50 (55%) in r²SCAN+rVV10, 0.35 (39%) in optB88-vdW and 0.16 (18%) in RPBE. On average rev-vdW-DF2 put the 7 from the gas 0.56 eV (77%) too low, the 5 splittings on the surface 0.29 eV (31%) too low and the 3 recombinations 0.28 eV (22%) too high. In rev-vdW-DF2, 29 differences between them of over 0.2 eV (0.87 on average) were 58% off, and 86% had the right sign. So rev-vdW-DF2 missed our pass mark (0.2 eV and 25%, with differences under 50% off and 85% right in sign). RPBE met it. Trends between faces are barely tested. No measured case had a halogen, a precursor or a large ligand, or was on Mo or a silicide.", "In all 26 whole reactions that were checked against tabulated enthalpies (of metal halides, carbonyls and RuO₄), all four methods put the way from the gaseous precursor to the film too far uphill, by a mean 1.6 to 1.9 eV a molecule (47% to 57% of the mean size). Their spread doesn't show this error, and how it's shared among the steps is unknown.", "That check is of clean faces. Among spectators only two values were checked, water's binding among O on Ru and CO's barrier to burning among O on Rh (with 0.44 of a layer, against the measured 0.5), and the mean absolute error was 0.18 eV (20% of the mean size) in rev-vdW-DF2, 0.33 (37%) in r²SCAN+rVV10, 0.18 (21%) in optB88-vdW and 0.27 (30%) in RPBE. These are too few for a pass.", "A lower arrangement may exist. A fragment that is no step's reactant has seldom had such a start.", "Of 161 random states and tops on covered faces, a search twice as long from another seed found one lower by over 0.1 eV for 29 (18%), by 1.12 eV at most, and only a higher one for 25. It found one for 1 of the 2 that had none.", "In 14 random cases with no spin in the narrower cells, VASP's r²SCAN+rVV10 gave the saddles' heights over their two ends within 0.008 eV of this program's on average (1.0% of their mean size), and 0.04 eV at worst."], "outcome": "The top is a saddle that was converged on DFT's forces, with a negative curvature along its mode. DFT relaxations from its two sides gave the structures before and after it. Those could stop at 0.05 eV/Å, so either may be a shelf and no true minimum.", "top_above_the_reactants_eV": {"covered": {"rev-vdW-DF2": 1.02, "r²SCAN+rVV10": 1.02, "RPBE": 1.02}}, "top_above_the_free_molecule_eV": {"covered": {"rev-vdW-DF2": -4.6, "r²SCAN+rVV10": -5.35, "optB88-vdW": -4.45, "RPBE": -1.14, "range": "4.21 eV, 108% of their mean size (0.90 eV without RPBE)", "signs": "agree"}}, "entrance": "PET-MAD pressed the molecule through the layer onto the slab and lifted it off in several ways, and DFT relaxed only the highest point of the lowest one or two, with the height of its centre held and springs that keep its bonds from stretching far, which can raise it. A point whose layer then moved by over 0.8 Å is passed over, so the easiest way in may be lower. It lay 4.5 Å from the slab, and at -0.29 eV against the free molecule in rev-vdW-DF2. So no clear barrier over the gas was seen, but the potential may hide one further in. The layer moved by up to 0.5 Å in that relaxation, so a point further in may lie higher.", "rates": {"about": "By transition-state theory, at kT/h over the highest in free energy of the top and the two sides, with no tunnelling, diffusion or count of equivalent paths. Where two fragments meet, a constant is per site, and is to be multiplied by both coverages. The adsorbate's atoms vibrate harmonically on a rigid slab, with imaginary modes and those under 50 cm⁻¹ raised to that, which understates the entropy of what is loosely bound. They leave out the layer's own vibrations and the entropy of its arrangements. The products apart have no energy here, so no rise to them is counted.", "°C": [200, 300, 400], "forward": {"rev-vdW-DF2_zero_point_change_to_the_top_eV": -0.01, "rev-vdW-DF2_prefactor_over_the_top_at_300_°C_per_s": "3.2e+12", "log10_rate_constant_per_s": {"rev-vdW-DF2": [1.7, 3.6, 5.0], "r²SCAN+rVV10": [1.7, 3.6, 5.0], "optB88-vdW": [2.5, 4.3, 5.5], "RPBE": [1.7, 3.6, 5.0], "range": [0.8, 0.7, 0.5], "range_without_RPBE": [0.8, 0.7, 0.5]}}, "from_the_gas": {"about": "Of an ideal gas that is trapped at every collision, and then either leaves or takes this step, on 15 sites a nm². It assumes a free way to where the path begins, which may be a ready hole in the layer, so the real chance may be orders of magnitude lower.", "collisions_per_site_and_s_at_10_Pa": [5100.0, 4700.0, 4300.0], "log10_chance_per_collision_if_the_way_in_is_free": {"rev-vdW-DF2": [0.0, 0.0, 0.0], "r²SCAN+rVV10": [0.0, 0.0, 0.0], "optB88-vdW": [0.0, 0.0, 0.0], "RPBE": [0.0, 0.0, -0.1], "range": [0.0, 0.0, 0.1], "range_without_RPBE": [0.0, 0.0, 0.0]}}}, "in_rev-vdW-DF2": {"apart": {"MoCp(CO)2(NO)*": "Mo to 5 Mo; C to 3 Mo; O to 2 Mo (×3); C to 4 Mo; N to 3 Mo"}, "along_the_path": {"before": {"eV_against_the_top_on_the_structures_mesh": -0.9, "parting_Mo1–N16_Å": 2.04, "bonded": "Mo to 5 Mo; C to 3 Mo; O to 2 Mo (×3); C to 4 Mo; N to 3 Mo"}, "top": {"eV_against_the_top_on_the_structures_mesh": 0.0, "parting_Mo1–N16_Å": 3.02, "bonded": "Mo to 6 Mo; C to 3 Mo; O to 2 Mo (×3); C to 4 Mo; N to 4 Mo"}, "after": {"eV_against_the_top_on_the_structures_mesh": -0.1, "parting_Mo1–N16_Å": 3.34, "bonded": "Mo to 6 Mo; C to 3 Mo; O to 2 Mo (×3); C to 4 Mo; N to 4 Mo"}}, "at_the_top": {"bonds_to_the_slab_Å": {"Mo1–Mo(s)": [2.77, 2.92, 2.94, 3.0, 3.08, 3.14], "C12–Mo(s)": [2.07, 2.1, 2.49], "O13–Mo(s)": [2.08, 2.37], "C14–Mo(s)": [2.14, 2.22, 2.33, 2.37], "O15–Mo(s)": [2.16, 2.23], "N16–Mo(s)": [2.03, 2.04, 2.08, 2.59], "O17–Mo(s)": [2.18, 2.3]}, "own_bonds_Å": {"Mo1–C2": 2.34, "Mo1–C4": 2.34, "C2–C4": 1.43, "Mo1–C6": 2.36, "C4–C6": 1.43, "Mo1–C8": 2.36, "C6–C8": 1.42, "Mo1–C10": 2.35, "C2–C10": 1.42, "C8–C10": 1.43, "Mo1–C12": 2.15, "C12–O13": 1.34, "Mo1–C14": 2.2, "C14–O15": 1.42, "N16–O17": 1.42}, "bader_charge_e": -3.63, "bader_charges_e": {"Mo1": 0.91, "C2": -0.12, "C4": -0.12, "C6": -0.12, "C8": -0.11, "C10": -0.12, "C12": -0.19, "O13": -1.1, "C14": -0.47, "O15": -1.06, "N16": -0.74, "O17": -0.69}, "work_function_eV": {"the_layer_alone": 3.62, "with_it": 3.59}, "wavenumbers_cm-1": "65 91 107 126 149 157 162 185 199 247 305 316 326 328 335 340 346 365 420 435 455 462 529 532 581 587 791 799 816 819 822 826 835 879 890 989 999 1040 1045 1093 1113 1234 1352 1356 1402 1416 3137 3143 3154 3155 3165", "to_the_nearest_spectators_Å": ["O17–H(l) 2.36", "O17–C(l) 2.72", "O15–H(l) 2.87"], "structure_Å": "Mo1 0.00 0.00 0.87; C2 -0.68 -0.87 2.94; H3 -1.15 -1.85 2.98; C4 -1.36 0.37 2.75; H5 -2.43 0.49 2.61; C6 -0.39 1.41 2.73; H7 -0.60 2.47 2.60; C8 0.89 0.82 2.90; H9 1.84 1.34 2.92; C10 0.71 -0.60 3.03; H11 1.51 -1.32 3.17; C12 2.10 0.21 0.48; O13 3.07 -0.18 1.32; C14 -1.74 -1.10 0.09; O15 -2.21 -2.27 0.74; N16 -1.88 2.28 0.25; O17 -2.67 2.67 1.35; Mo(s) -0.38 -0.74 -1.77; Mo(s) 1.90 0.71 -1.52; Mo(s) -2.46 0.68 -0.86; Mo(s) -0.12 2.37 -0.85; Mo(s) 2.08 -1.81 -0.08; Mo(s) -0.32 -2.79 -0.18; Mo(s) 4.47 -0.08 -0.22; Mo(s) -2.84 -2.09 -1.76; Mo(s) -2.71 -4.23 -0.21; Mo(s) -2.13 4.28 -0.02; Mo(s) -4.43 2.52 -0.12; H(l) -4.75 2.12 2.31; C(l) -3.14 5.34 1.66; H(l) -2.94 -4.65 2.17"}}, "notes": ["The clean face's top is no saddle."], "doubts": ["Some of these results are doubtful; see the notes after them."], "notes_on_the_results": {"doubts": ["In rev-vdW-DF2 3 of 4 starts of MoCp(CO)2(NO)* didn't stay as they were. The lowest of those became MoCpN(CO)2* + O*, 2.95 eV below the given state, which may be short-lived.", "On PET-MAD 11 of 64 starts of MoCp(CO)2(NO)* on the clean face broke up, so it may split as it lands. Its state is only the lowest that stayed whole.", "On a rigid slab the saddle has no imaginary mode, so its lowest one is left out of the rates."]}, "run_times": ["a search for a fragment's layers with the learned potential PET-MAD (189 atoms): 6,942 s on 16 vCPUs (AMD EPYC).", "anneals by molecular dynamics, and relaxations with a learned potential, and not DFT (129 atoms): 123 s on one shared H100.", "relaxations with a learned potential, and not DFT (129 atoms): 3 s on one shared H100.", "rev-vdW-DF2 relaxation of a slab in our DFT code, 4 runs (129 atoms): 356 to 793 s each on 16 vCPUs (AMD EPYC).", "rev-vdW-DF2 single point on a slab in our DFT code, with a search for lower electronic states, 4 runs (129 to 146 atoms): 120 to 771 s each on 16 vCPUs (AMD EPYC, Intel Xeon).", "a search for a fragment's poses with the learned potential PET-MAD (116 atoms): 891 s on 16 vCPUs (AMD EPYC).", "a search for a step's saddles with the learned potential PET-MAD, 3 runs (116 to 146 atoms): 1,552 to 3,624 s each on 16 vCPUs (AMD EPYC).", "a search for a fragment's poses among spectators with the learned potential PET-MAD (146 atoms): 1,947 s on 16 vCPUs (AMD EPYC).", "rev-vdW-DF2 search for a saddle and its ends in our DFT code, with the learned potential PET-MAD choosing the steps, 2 runs (146 atoms): 2,217 to 3,051 s each on 16 vCPUs (AMD EPYC).", "r²SCAN+rVV10 single point on a slab in our DFT code, with a search for lower electronic states, 2 runs (129 to 146 atoms): 578 to 910 s each on 16 vCPUs (AMD EPYC, Intel Xeon).", "optB88-vdW single point on a slab in our DFT code, with a search for lower electronic states, 2 runs (129 to 146 atoms): 64 to 116 s each on 16 vCPUs (AMD EPYC).", "RPBE single point on a slab in our DFT code, with a search for lower electronic states, 2 runs (129 to 146 atoms): 90 to 91 s each on 16 vCPUs (Intel Xeon).", "rev-vdW-DF2 force constants of an adsorbate by finite differences in our DFT code, 3 runs (146 atoms): 1,713 to 4,872 s each on 16 vCPUs (Intel Xeon)."]}